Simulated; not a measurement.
{"title": "The residual resistivity of amorphous Ni30Al45O25", "composition, at.%": {"Ni": 30.0, "Al": 45.0, "O": 25.0}, "series": ["The residual resistivity of amorphous Ni–Al–O with Ni:Al about 2:3", "The residual resistivity of amorphous Ni–Al–O with about 25 at.% O"], "method": "The Kubo–Greenwood formula, summed by our own script on the levels and velocities of plane-wave PAW DFT in VASP 6.6.1, in r²SCAN, PBEsol and LDA, all on structures that PBEsol relaxed at 520 eV on 2×2×2 k-points. Each method has one self-consistent run on each cell, on 8 other inequivalent k-points, at 400 eV, with a Gaussian smearing of 0.1 eV and the PBE PAW datasets O, Al and Ni. These cells have no spin, since PBEsol, begun with parallel moments, had kept none over 0.15 μB by the end of its relaxation, though its iterations can lose weak ones. A periodic cell conducts perfectly by itself, so each one's conductivity, as a mean over directions, was summed with an added scattering rate η of 0.1 to 0.5 eV (a Lorentzian's half width), and fitted to 1/(ρ + aη) + cη. The result is the cells' mean ρ, and the extrapolation is our own. The atoms are at rest, so it leaves out phonons, as well as grain boundaries, surfaces, spin–orbit coupling and localisation beyond the cell.", "structures found by": "Three glasses of 140 atoms in a cube were quenched on the learned potential PET-MAD-XS, which has no spin, with every mass set to 40 u. Each random packing was held at 3200 K for 4 ps, cooled to 960 K at a fixed volume, in 20 ps, and then further at zero pressure. The learned potential PET-MAD relaxed its atoms, and PBEsol then relaxed those and its volume. That is a far faster quench than any real one, and a deposited film may be less dense, differently ordered, partly crystalline or of several phases.", "our tests": "We haven't tested the size of the glass's cell, or the speed of its quench.", "lab check": "This method missed its lab check on glasses. r²SCAN (or PBEsol, for one with moments) was off by a factor of 1.5 on average, where our limit for passing is 1.35, against the measured resistivities of 14 amorphous alloys of transition metals with Si, Al or N. It was too low for 12 of them, and sevenfold too low for the richest in Si. It also put two of Ti with Si in the wrong order, among three pairs that differ only in composition. All were of two elements, only one had N, and none had Cu, Ru, Rh, Ir, B, C, O or two transition metals.", "doubts": ["Some of these results are doubtful; see the notes after them."], "results": {"r²SCAN": {"the residual resistivity, in µΩ·cm": 264, "the same from each cell alone, µΩ·cm": [241, 242, 311], "the same from η of 0.2 to 0.6 eV, µΩ·cm": 273, "states at the Fermi level, per eV and atom": 0.28}, "PBEsol": {"the residual resistivity, in µΩ·cm": 250, "the same from each cell alone, µΩ·cm": [227, 235, 288], "the same from η of 0.2 to 0.6 eV, µΩ·cm": 257, "states at the Fermi level, per eV and atom": 0.3}, "LDA": {"the residual resistivity, in µΩ·cm": 246, "the same from each cell alone, µΩ·cm": [221, 233, 283], "the same from η of 0.2 to 0.6 eV, µΩ·cm": 252, "states at the Fermi level, per eV and atom": 0.3}}, "the methods' range, as % of their mean": 7, "each element's rough share of the states at the Fermi level within the atoms' spheres, in r²SCAN, %": {"Ni": 88, "Al": 9, "O": 3}, "the relaxed cells, in PBEsol": {"density, g/cm³": 4.51, "shortest and typical distance from an atom of the first element to the nearest of the second, Å": {"O–O": [2.4, 2.59], "O–Ni": [1.98, 3.26], "O–Al": [1.71, 1.78], "Ni–Ni": [2.18, 2.42], "Ni–Al": [2.23, 2.35], "Al–Al": [2.53, 2.71]}}, "the first cell": {"vectors, Å": [[12.112, 0.0, 0.0], [0.0, 12.112, 0.0], [0.0, 0.0, 12.112]], "atoms, Å": [["O", 1.05, 5.95, 6.1], ["O", 10.53, 2.07, 5.0], ["O", 9.59, 11.98, 6.34], ["O", 11.87, 10.26, 5.74], ["O", 11.35, 10.82, 8.43], ["O", 0.22, 0.21, 3.69], ["O", 0.7, 9.6, 10.6], ["O", 0.36, 8.44, 7.77], ["O", 10.77, 12.1, 1.1], ["O", 11.63, 9.96, 3.11], ["O", 10.79, 6.08, 7.94], ["O", 0.36, 0.61, 6.49], ["O", 0.42, 6.92, 2.53], ["O", 10.54, 5.2, 11.46], ["O", 9.02, 9.5, 4.44], ["O", 1.92, 6.2, 8.53], ["O", 11.29, 7.72, 0.15], ["O", 9.25, 3.8, 7.18], ["O", 11.51, 7.81, 4.86], ["O", 12.02, 7.0, 10.09], ["O", 9.65, 10.84, 10.95], ["O", 1.34, 1.66, 8.7], ["O", 9.74, 8.58, 6.93], ["O", 11.95, 2.9, 0.09], ["O", 0.91, 4.22, 9.81], ["O", 12.05, 3.68, 7.09], ["O", 9.52, 11.87, 3.55], ["O", 9.65, 0.75, 8.86], ["O", 11.67, 5.03, 4.35], ["O", 9.83, 1.35, 11.41], ["O", 10.44, 5.16, 1.87], ["O", 10.54, 3.33, 9.51], ["O", 9.85, 7.75, 2.49], ["O", 12.07, 0.38, 10.58], ["O", 2.52, 3.98, 7.32], ["Al", 8.48, 9.48, 11.07], ["Al", 6.01, 4.33, 5.67], ["Al", 1.89, 0.38, 7.48], ["Al", 3.52, 0.44, 5.23], ["Al", 0.77, 7.98, 11.37], ["Al", 9.23, 3.32, 5.47], ["Al", 7.41, 6.56, 5.76], ["Al", 10.68, 4.28, 8.0], ["Al", 2.66, 5.85, 6.92], ["Al", 3.79, 4.61, 4.4], ["Al", 9.25, 7.19, 8.05], ["Al", 6.47, 1.22, 11.21], ["Al", 4.63, 2.43, 9.3], ["Al", 1.73, 0.66, 10.16], ["Al", 2.32, 10.45, 11.25], ["Al", 11.24, 11.54, 6.81], ["Al", 3.66, 2.79, 6.57], ["Al", 3.7, 8.51, 2.75], ["Al", 7.77, 2.66, 2.58], ["Al", 11.02, 11.58, 2.72], ["Al", 5.13, 4.93, 8.33], ["Al", 3.84, 8.64, 5.43], ["Al", 0.83, 9.91, 8.82], ["Al", 2.42, 5.3, 10.05], ["Al", 5.4, 10.73, 2.72], ["Al", 10.36, 6.92, 10.88], ["Al", 7.67, 4.33, 7.93], ["Al", 6.14, 0.64, 6.15], ["Al", 9.05, 0.85, 4.86], ["Al", 3.8, 2.53, 11.77], ["Al", 0.67, 6.58, 4.34], ["Al", 3.76, 3.04, 2.34], ["Al", 8.35, 8.08, 1.5], ["Al", 0.92, 10.47, 4.27], ["Al", 7.07, 5.79, 2.28], ["Al", 0.77, 4.21, 5.45], ["Al", 4.7, 0.09, 0.64], ["Al", 5.14, 11.02, 9.03], ["Al", 8.27, 9.43, 6.12], ["Al", 11.58, 3.95, 10.83], ["Al", 3.98, 8.62, 8.06], ["Al", 1.45, 2.94, 1.0], ["Al", 9.24, 4.62, 0.57], ["Al", 4.87, 9.52, 0.44], ["Al", 10.67, 11.74, 9.81], ["Al", 6.36, 8.49, 4.03], ["Al", 11.07, 6.8, 1.6], ["Al", 8.03, 10.77, 3.29], ["Al", 6.65, 8.85, 8.99], ["Al", 11.43, 8.68, 6.39], ["Al", 1.87, 0.65, 2.77], ["Al", 10.05, 5.03, 3.6], ["Al", 9.1, 11.97, 0.22], ["Al", 2.06, 6.63, 1.77], ["Al", 0.21, 1.6, 4.97], ["Al", 6.5, 4.01, 0.09], ["Al", 1.2, 3.32, 8.29], ["Al", 0.28, 6.79, 8.4], ["Al", 11.62, 1.13, 0.01], ["Al", 9.1, 2.17, 9.91], ["Al", 8.41, 0.09, 7.73], ["Al", 10.48, 8.78, 3.75], ["Al", 5.26, 6.38, 12.04], ["Ni", 2.71, 8.66, 0.61], ["Ni", 3.07, 6.83, 11.59], ["Ni", 6.79, 5.53, 10.19], ["Ni", 7.08, 0.23, 1.31], ["Ni", 7.9, 4.73, 4.23], ["Ni", 4.22, 10.64, 6.67], ["Ni", 7.67, 6.35, 0.1], ["Ni", 4.22, 0.74, 7.65], ["Ni", 7.29, 10.02, 1.07], ["Ni", 4.93, 7.0, 9.6], ["Ni", 4.16, 0.71, 2.9], ["Ni", 5.96, 7.86, 1.82], ["Ni", 4.54, 4.5, 10.61], ["Ni", 6.69, 10.73, 7.35], ["Ni", 8.26, 7.39, 10.08], ["Ni", 5.72, 2.15, 1.43], ["Ni", 6.48, 0.83, 8.83], ["Ni", 3.03, 4.66, 0.51], ["Ni", 6.42, 8.32, 11.35], ["Ni", 2.34, 0.71, 0.43], ["Ni", 6.93, 6.64, 8.05], ["Ni", 5.94, 2.74, 7.37], ["Ni", 6.48, 0.59, 3.67], ["Ni", 4.34, 5.94, 2.17], ["Ni", 4.84, 2.37, 4.58], ["Ni", 6.93, 3.16, 9.87], ["Ni", 7.24, 2.38, 4.93], ["Ni", 3.1, 10.76, 1.67], ["Ni", 5.66, 6.28, 4.17], ["Ni", 2.31, 2.56, 4.42], ["Ni", 5.97, 10.59, 4.97], ["Ni", 3.25, 10.55, 4.1], ["Ni", 2.04, 4.52, 2.87], ["Ni", 4.24, 9.19, 10.34], ["Ni", 8.21, 2.41, 0.27], ["Ni", 3.13, 6.76, 4.21], ["Ni", 5.82, 4.02, 3.08], ["Ni", 2.86, 10.92, 8.86], ["Ni", 4.08, 0.42, 10.5], ["Ni", 4.78, 6.53, 6.5], ["Ni", 6.12, 8.56, 6.46], ["Ni", 6.23, 10.94, 11.14]]}, "notes_on_the_results": {"doubts": ["Its elements have begun to part, on the scale of the whole cell, so the value may depend on the cell's size."]}, "run_times": ["melting and quenching, on the learned potential PET-MAD-XS, 3 runs (140 atoms): 1,021 to 1,164 s each on 4 vCPUs (AMD EPYC).", "relaxations with the learned potential PET-MAD, and not DFT, 3 runs (140 atoms): 42 to 74 s each on 4 vCPUs (AMD EPYC).", "PBEsol test for moments, in VASP, 3 runs (140 atoms): 492 to 623 s each on 32 vCPUs (AMD EPYC, Intel Xeon).", "PBEsol relaxation, in VASP, 7 runs (140 atoms): 238 to 2,192 s each on 32 vCPUs (AMD EPYC, Intel Xeon).", "r²SCAN single point with optical matrix elements, in VASP, 3 runs (140 atoms): 747 to 1,301 s each on 32 vCPUs (AMD EPYC, Intel Xeon).", "PBEsol single point with optical matrix elements, in VASP, 3 runs (140 atoms): 714 to 859 s each on 32 vCPUs (AMD EPYC, Intel Xeon).", "LDA single point with optical matrix elements, in VASP, 3 runs (140 atoms): 450 to 799 s each on 32 vCPUs (AMD EPYC)."]}